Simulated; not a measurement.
{"formula": "ZrRhPdAu", "space_group": "Pmmm", "property": "plasma frequency and Fermi velocity", "method": {"name": "r²SCAN", "program": "The DFT code and BoltzTraP2 26.3.1", "known_error": "In our tests on 28 metals, its plasma frequencies missed the measured ones by 13% in the median and were mostly too high, most of all in the magnets Fe and FeSn, at 1.7 and 2.6 times the measured."}, "notes": ["BoltzTraP2 interpolated the bands from 504 irreducible k-points. The sums over the Fermi surface are at 300 K, without spin–orbit coupling. The plasma frequency is Drude's, unscreened. All electrons are taken to have one mean free path λ, which isn't calculated. Correlations that make electrons heavier are left out."], "structure": {"cell": {"a": 3.828, "b": 4.014, "c": 4.239}, "sites": [["Zr", "1a", 0, 0, 0], ["Rh", "1f", 0.5, 0.5, 0], ["Pd", "1d", 0.5, 0, 0.5], ["Au", "1g", 0, 0.5, 0.5]], "relaxed_in": "r²SCAN", "starting_structure": "a calculated one from the Alexandria database"}, "values": {"plasma_frequency_eV": 2.63, "rms_fermi_velocity_1e5_m_per_s": 5.67, "resistivity_times_mean_free_path_1e-16_ohm_m2": 46.8, "lowest_plasma_frequency_eV": 2.53, "highest_plasma_frequency_eV": 2.82, "resistivity_times_mean_free_path_along_best_axis_1e-16_ohm_m2": 43.3, "resistivity_times_mean_free_path_along_worst_axis_1e-16_ohm_m2": 50.8}, "ground_state": {"method": "r²SCAN", "program": "dft", "energy_above_hull_meV_per_atom": 0, "magnetic_order": "none"}, "notes_on_the_results": {"notes": ["The plasma frequency is 2.82 eV along c, 2.54 along b and 2.53 along a, with a root mean square of 2.63. On their own k-mesh, these sums have 0.13 states per eV and atom at the Fermi level.", "The resistivity times λ is 43.3 × 10⁻¹⁶ Ω m² along c, 47.0 along a and 50.8 along b, with a harmonic mean of 46.8."]}, "run_times": {"this_property": ["r²SCAN single point with band energies, 3 runs (4 atoms, 672 k-points): from 10 s (bands at 195 k-points) to 15 s (bands at 320 k-points) on 4 vCPUs (AMD EPYC), summing to 40 s.", "BoltzTraP2, band interpolation and Boltzmann transport, 2 runs (4 atoms, 4 bands): 10 s (195 irreducible k-points) and 10 s (504 irreducible k-points) on 4 vCPUs (AMD EPYC).", "Together these used 4.0 vCPU-minutes."]}}